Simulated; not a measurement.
{"formula": "YbMn2SbO6", "space_group": "P2_1/c", "property": "magnetic ground state among collinear orders", "method": {"name": "r²SCAN+U (U = 1.7 eV on Mn)", "program": "dft", "known_error": "On oxides and halides with a U in our tests, it told rightly whether a magnet has a net moment or is an antiferromagnet in 158 of 184, missed measured ordered moments by 0.3 μB on average, and gave an order to 10 of 11 that really have none."}, "notes": ["The moments are spins alone, and a site's is that within a sphere whose radius is about 0.4 of its atom's shortest bond.", "The values with spin–orbit coupling rest on a further run, with no atom moved and the spins started along c. All the others leave it out.", "r²SCAN binds trivalent Yb too weakly, by about 0.6 eV for each Yb atom beyond its usual error, and divalent YbCl₂ by 0.4, in our tests against measurement. It also puts Yb's filled 4f levels too high, which narrows the gap of a compound of divalent Yb or closes it.", "Beside the open 4f shell of trivalent Ce, Eu or Yb, the gap in r²SCAN+U usually opens at the 4f levels, and was 4 to 8 times too narrow in our tests on five oxides."], "caution": "Some of these results are doubtful; see the notes after them.", "structure": {"cell": {"a": 5.42, "b": 5.554, "c": 9.58, "beta": 124.31}, "sites": [["Yb", "2a", 0, 0, 0], ["Mn", "4e", 0.2439, 0.0383, 0.7419], ["Sb", "2d", 0.5, 0, 0.5], ["O", "4e", 0.1411, 0.0831, 0.2676], ["O", "4e", 0.247, 0.667, 0.0563], ["O", "4e", 0.4208, 0.1977, 0.08]], "relaxed_in": "r²SCAN+U (U = 1.7 eV on Mn)", "starting_structure": "a calculated one from the Open Quantum Materials Database"}, "values": {"magnetic_order": "antiferromagnetic", "kind_of_order_is_decided_in_this_method": true, "net_moment_μB_per_formula_unit": 0.0, "site_moments_μB": {"Yb": [0.9, -0.9], "Mn": [4.16, -4.16]}, "with_spin_orbit": {"sizes_of_spin_moments_μB": {"Yb": 0.84, "Mn": 4.16}}, "without_it_on_the_same_k_points": {"sizes_of_spin_moments_μB": {"Yb": 0.9, "Mn": 4.16}}, "list_of_orders": [{"order": "the ground state's order (spins opposed in none of the Mn–Mn pairs at 3.85 Å, all at 3.87 Å, all at 3.90 Å, 4/5 of the Yb–Yb pairs at 5.54 Å and all of the Mn–Yb pairs at 3.20 Å)", "energy_meV_per_magnetic_atom": -4.6}, {"order": "spins opposed in none of the Mn–Mn pairs at 3.85 Å, none at 3.87 Å, all at 3.90 Å, 2/5 of the Yb–Yb pairs at 5.54 Å and all of the Mn–Yb pairs at 3.20 Å", "energy_meV_per_magnetic_atom": -3.5}, {"order": "spins opposed in none of the Mn–Mn pairs at 3.85 Å, all at 3.87 Å, none at 3.90 Å, 2/5 of the Yb–Yb pairs at 5.54 Å and all of the Mn–Yb pairs at 3.20 Å", "energy_meV_per_magnetic_atom": -1.9}, {"order": "Mn opposed to Yb (spins opposed in none of the Mn–Mn pairs at 3.85 Å, none at 3.87 Å, none at 3.90 Å, none of the Yb–Yb pairs at 5.54 Å and all of the Mn–Yb pairs at 3.20 Å)", "energy_meV_per_magnetic_atom": 0}, {"order": "spins opposed in all of the Mn–Mn pairs at 3.85 Å, all at 3.87 Å, all at 3.90 Å, 4/5 of the Yb–Yb pairs at 5.54 Å and half of the Mn–Yb pairs at 3.20 Å", "energy_meV_per_magnetic_atom": 0.5}]}, "ground_state": {"method": "r²SCAN+U", "program": "dft", "energy_above_hull_meV_per_atom": 40}, "notes_on_the_results": {"notes": ["By their coarse meshes of k-points, the list's energies can be several meV off.", "Mn spins are parallel out to 3.85 Å, and opposed in all of the Mn–Mn pairs at 3.87 Å and in all at 3.90 Å. Yb spins are parallel out to 5.42 Å, and opposed in 4/5 of the Yb–Yb pairs at 5.54 Å and in none at 7.76 Å. The spins form alternating (010) layers, 2.8 Å apart.", "This is the lowest state found from 20 collinear starts. The list's distances and energies, per Yb or Mn atom, are from rougher runs with fewer k-points, on the structure relaxed from parallel spins. With the full k-points, and relaxed only where that promised a gain, this state lies 4.6 meV per Yb or Mn atom below the state that parallel spins led to. Relaxing this order promised next to no gain, so its structure is the one to which the parallel start relaxed. Some spins of a parallel start turned over by themselves, so there is no relaxed parallel state to compare with. The list leaves out further states, from +0.6 up."]}}